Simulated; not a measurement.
{"formula": "Zr2Fe", "space_group": "Pnma", "property": "magnetic ground state among collinear orders", "method": {"name": "r²SCAN", "program": "dft", "known_error": "On metals of V to Ni other than oxides and halides in our tests, it told rightly whether a magnet has a net moment or is an antiferromagnet in 82 of 96, made strong magnets' net moments 14% too large on average, and gave moments to 13 of 22 that have no magnetic order. Its competing phases and elements may have used any of our builds. Put on one zero, their energies agreed within 0.13 meV per atom in nine of ten, but about one magnetic run in fifty ended in another state."}, "notes": ["The moments are spins alone, and a site's is that within a sphere whose radius is about 0.4 of its atom's shortest bond.", "A label such as Zr2 counts that element's sites, in the structure's order.", "r²SCAN puts the magnetic metals Cr, Fe and Co too low in energy beside many of their compounds, so one that has been made can seem unstable, most of all where that element is among its competing phases.", "Plain r²SCAN's moments in the antiferromagnetic metals that we tested were about right where the measured ones are large, but 1 to 2 μB too high where those are about 2 μB or less. Plain r²SCAN also gives moments, small or large, to many metals that have no magnetic order."], "caution": "Some of these results are doubtful; see the notes after them.", "structure": {"cell": {"a": 6.452, "b": 4.391, "c": 8.069}, "sites": [["Zr", "4c", 0.0138, 0.25, 0.1782], ["Zr", "4c", 0.1556, 0.25, 0.5792], ["Fe", "4c", 0.2404, 0.25, 0.9041]], "relaxed_in": "r²SCAN", "starting_structure": "a calculated one from the Alexandria database"}, "values": {"magnetic_order": "antiferromagnetic", "kind_of_order_is_decided_in_this_method": true, "net_moment_μB_per_formula_unit": 0.0, "site_moments_μB": {"Zr2": [0.13, -0.13], "Fe": [1.96, -1.96]}, "list_of_orders": [{"order": "the ground state's order (spins opposed in all of the Fe–Fe pairs at 4.07 Å and all at 4.10 Å)", "energy_meV_per_magnetic_atom": -98}, {"order": "spins opposed in all of the Fe–Fe pairs at 4.07 Å and none at 4.10 Å", "energy_meV_per_magnetic_atom": -53}, {"order": "spins opposed in none of the Fe–Fe pairs at 4.07 Å and all at 4.10 Å", "energy_meV_per_magnetic_atom": -52}, {"order": "parallel spins", "energy_meV_per_magnetic_atom": 0}]}, "ground_state": {"method": "r²SCAN", "program": "dft", "energy_above_hull_meV_per_atom": 150}, "notes_on_the_results": {"notes": ["By their coarse meshes of k-points, the list's energies can be several meV off.", "Another structure of this formula, a measured one (COD 1523794) in space group I4/mcm, lies 38 meV per atom below the crystal.", "Spins are opposed in all of the Fe–Fe pairs at 4.07 Å and in all at 4.10 Å. The spins form alternating (100) layers, 3.2 Å apart.", "This is the lowest state found from 37 collinear starts. The list's distances and energies, per Fe, are from rougher runs with fewer k-points, on one structure close to the final one. With the two compared states relaxed and with the full k-points, this state lies 75 meV per Fe below parallel spins."]}}